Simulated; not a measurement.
{"formula": "MgSnP2", "space_group": "I-42d", "property": "elastic stiffness", "method": {"name": "r²SCAN, from the stresses under strains of about 1% with the atoms relaxed, at 0 K", "program": "dft", "known_error": "In our tests of r²SCAN on semiconductors and insulators without moments, the bulk modulus was typically 6% from the measured one (167 crystals), and the shear modulus 4%, mostly too high (57)."}, "notes": ["The constants are the independent ones, in Voigt's notation, with x along a and y in the plane of a and b.", "The first three moduli are a polycrystal's, as Hill's means of Reuss's and Voigt's bounds, and they give the sound speeds and the Debye temperature. The hydrostatic bulk modulus is a single crystal's, in the limit of zero pressure. The minimum conductivity is Cahill's estimate of what vibrations alone would carry in the same solid fully disordered, at high temperature, and isn't the crystal's.", "An elastically stable crystal can still have unstable vibrations.", "The values leave out spin–orbit coupling.", "The remaining notes are on the crystal's structure and ground state.", "The gap in r²SCAN is typically 20 to 30% too narrow, by our tests."], "values": {"bulk_modulus_GPa": 62.7, "shear_modulus_GPa": 29.5, "young_modulus_GPa": 76.4, "poisson_ratio": 0.3, "elastically_stable": true, "elastic_constants_GPa": {"C11": 88.7, "C12": 48.5, "C13": 51.2, "C33": 85.3, "C44": 41.4, "C66": 37.7}, "density_g_per_cm3": 3.4, "hydrostatic_bulk_modulus_GPa": 62.7, "bulk_modulus_bounds_GPa": [62.7, 62.7], "shear_modulus_bounds_GPa": [27.4, 31.6], "universal_anisotropy_index": 0.77, "bulk_over_shear_modulus": 2.13, "young_moduli_along_x_y_z_GPa": [52.5, 52.5, 47.1], "linear_compressibilities_along_x_y_z_per_TPa": [5.28, 5.28, 5.39], "longitudinal_sound_speed_km_per_s": 5.48, "transverse_sound_speed_km_per_s": 2.94, "mean_sound_speed_km_per_s": 3.29, "debye_temperature_K": 334, "minimum_lattice_thermal_conductivity_W_per_m_K": 0.74}, "structure": {"cell": {"a": 5.901, "c": 11.494}, "sites": [["Mg", "4a", 0, 0, 0], ["Sn", "4b", 0, 0, 0.5], ["P", "8d", 0.2538, 0.25, 0.125]], "relaxed_in": "r²SCAN", "starting_structure": "a calculated one from the Materials Project"}, "ground_state": {"method": "r²SCAN", "program": "dft", "energy_above_hull_meV_per_atom": 0, "magnetic_order": "none"}, "run_times": {"this_property": ["r²SCAN relaxation in a fixed cell for the elastic constants, 2 runs (8 atoms, 5×5×5 k-mesh, 4 steps): 22 to 29 s each on 16 vCPUs.", "r²SCAN relaxation in a fixed cell for the elastic constants, 2 runs (8 atoms, 5×5×5 k-mesh, 4 steps): 20 to 53 s each on 4 vCPUs (AMD EPYC).", "Together these used 18 vCPU-minutes."]}}